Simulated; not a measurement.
{"formula": "LuNbOs2", "space_group": "P4/mmm", "property": "Mössbauer parameters", "of": {"nucleus": "189Os"}, "method": {"name": "r²SCAN", "program": "dft", "known_error": "These runs use's own PAW data, which differ from the ground state's."}, "notes": ["The parameters are for atoms at rest. Velocities are for the γ ray of 36.2 keV. The coupling is eQVzz, for the ground level's tabulated quadrupole moment Q of +860 mb (Stone, IAEA, INDC(NDS)-0833, 2021).", "The isomer shift is against a source of ¹⁸⁹Ir, from the density at the nucleus by a straight line that is fitted to the measured shifts of 5 sites. So few sites, none of them in an alloy, make the known error itself unsure, and three of them are complex ions, which we calculated in salts of our own choice. We haven't compared this nucleus's calculated couplings with measured ones.", "Spin–orbit coupling is left out, which can move the gradients at and beside Lu and Os. In our tests it moved some heavy elements' by next to nothing, and Bi's in Bi₂Se₃ by over half."], "values": {"sites": {"Os": {"isomer_shift_mm_per_s": -0.94, "quadrupole_coupling_mm_per_s": 4.11, "Vzz_1e21_V_per_m2": 5.77, "asymmetry": 0, "Vzz_axis": "along c (towards a neighbouring Os)"}}}, "structure": {"cell": {"a": 3.217, "c": 6.638}, "sites": [["Lu", "1a", 0, 0, 0], ["Nb", "1b", 0, 0, 0.5], ["Os", "2h", 0.5, 0.5, 0.2716]], "relaxed_in": "r²SCAN", "starting_structure": "a calculated one from the Alexandria database"}, "ground_state": {"method": "r²SCAN", "program": "dft", "energy_above_hull_meV_per_atom": 0, "magnetic_order": "none"}, "notes_on_the_results": {"notes": ["By Löwdin's projections in the DFT code, Os's d orbitals hold 7.02 electrons, and dxy + dx²−y² − (dxz + dyz)/2 − dz² is −0.01, with z along the axis of Vzz. These counts move charge from anions to cations, so they compare only between sites with like neighbours, and to about 0.03 electron. A positive imbalance makes Vzz more positive, but uneven p orbitals, which aren't counted, often outweigh it."]}, "run_times": {"this_property": ["r²SCAN single point with electric field gradients (4 atoms, 14,872 k-points): 2.3 min on 4 vCPUs (Intel Xeon).", "r²SCAN single point with electric field gradients on a coarser k-mesh as a check (4 atoms, 5,776 k-points): 98 s on 4 vCPUs (Intel Xeon).", "r²SCAN single point (4 atoms, 3,072 k-points): 39 s on 4 vCPUs (Intel Xeon).", "Together these used 18 vCPU-minutes."]}}